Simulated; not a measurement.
{"formula": "Y2GeO5", "space_group": "P2_1/c", "property": "elastic stiffness", "method": {"name": "r²SCAN, from the stresses under strains of about 1% with the atoms relaxed, at 0 K", "program": "dft", "known_error": "In our tests of r²SCAN on semiconductors and insulators without moments, the bulk modulus was typically 6% from the measured one (167 crystals), and the shear modulus 4%, mostly too high (57)."}, "notes": ["The constants are the independent ones, in Voigt's notation, with x along a and y in the plane of a and b.", "The first three moduli are a polycrystal's, as Hill's means of Reuss's and Voigt's bounds, and they give the sound speeds and the Debye temperature. The hydrostatic bulk modulus is a single crystal's, in the limit of zero pressure. The minimum conductivity is Cahill's estimate of what vibrations alone would carry in the same solid fully disordered, at high temperature, and isn't the crystal's.", "An elastically stable crystal can still have unstable vibrations.", "The remaining notes are on the crystal's structure and ground state.", "The gap in r²SCAN is typically 20 to 30% too narrow, by our tests."], "caution": "Some of these results are doubtful; see the notes after them.", "structure": {"cell": {"a": 9.33, "b": 6.914, "c": 6.77, "beta": 99.67}, "sites": [["Y", "4e", 0.0303, 0.1193, 0.2299], ["Y", "4e", 0.3496, 0.142, 0.9911], ["Ge", "4e", 0.2993, 0.6009, 0.9911], ["O", "4e", 0.105, 0.1206, 0.918], ["O", "4e", 0.1092, 0.6462, 0.9743], ["O", "4e", 0.2817, 0.0673, 0.2877], ["O", "4e", 0.3617, 0.0717, 0.6724], ["O", "4e", 0.4017, 0.691, 0.4921]], "relaxed_in": "r²SCAN", "starting_structure": "a calculated one from the Alexandria database"}, "values": {"bulk_modulus_GPa": 123, "shear_modulus_GPa": 49.0, "young_modulus_GPa": 130, "poisson_ratio": 0.32, "elastically_stable": true, "elastic_constants_GPa": {"C11": 215, "C12": 117, "C13": 44.1, "C22": 269, "C23": 93.4, "C33": 190, "C44": 68.7, "C55": 18.6, "C66": 66.8, "C15": 2.5, "C25": -1.8, "C35": -22.5, "C46": -1.9}, "density_g_per_cm3": 5.1, "hydrostatic_bulk_modulus_GPa": 114, "bulk_modulus_bounds_GPa": [114, 131], "shear_modulus_bounds_GPa": [39.3, 58.8], "universal_anisotropy_index": 2.6, "bulk_over_shear_modulus": 2.51, "young_moduli_along_x_y_z_GPa": [163, 176, 132], "linear_compressibilities_along_x_y_z_per_TPa": [3.23, 0.67, 4.83], "longitudinal_sound_speed_km_per_s": 6.08, "transverse_sound_speed_km_per_s": 3.1, "mean_sound_speed_km_per_s": 3.47, "debye_temperature_K": 435, "minimum_lattice_thermal_conductivity_W_per_m_K": 1.2}, "measured": ["Measured on Y2GeO5 (phase not stated): density 4.83 g/cm³."], "ground_state": {"method": "r²SCAN", "program": "dft", "energy_above_hull_meV_per_atom": 0, "magnetic_order": "none"}, "notes_on_the_results": {"notes": ["The crystal is so anisotropic that its polycrystal's shear modulus, and what follows from that, is only a rough guide."]}, "run_times": {"this_property": ["r²SCAN relaxation in a fixed cell for the elastic constants, 9 runs (32 atoms, 54 k-points): from 12 s (1 step) to 39 s (5 steps) on 16 vCPUs (AMD EPYC), summing to 4.2 min."]}}